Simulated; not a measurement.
{"formula": "CsGdSeS", "space_group": "P-6m2", "property": "refractive index and optical absorption", "method": {"name": "r²SCAN+rVV10 by independent particles, moved to HSE06's gap, without excitons, local fields, phonons or spin–orbit coupling", "program": "dft", "known_error": "We have no test on magnets, and in our tests on 54 other crystals with direct gaps over 1.2 eV, it missed the refractive index measured below the gap by 3% on average."}, "notes": ["In a magnet one shift for all transitions is crude, and those within an ion's own shell, which colour many such crystals, are missing. r²SCAN+rVV10 misplaces the f levels of Gd, so the transitions from or to them are unreliable.", "The onsets share the error of HSE06's gap. In our tests on 150 semiconductors to which it gave 1 to 4 eV, HSE06 missed the measured gap by 0.3 eV on average, and was up to about 1 eV too narrow in ionic ones.", "The remaining notes are on the crystal's structure and ground state.", "The gap in r²SCAN+rVV10 is typically 20 to 30% too narrow, by our tests.", "r²SCAN+rVV10 can choose the wrong magnetic order, or give one to a crystal that really has none."], "caution": "Some of these results are doubtful; see the notes after them.", "structure": {"cell": {"a": 4.176, "c": 16.325}, "sites": [["Cs", "1a", 0, 0, 0], ["Cs", "1d", "1/3", "2/3", 0.5], ["Gd", "2i", "2/3", "1/3", 0.2423], ["Se", "2g", 0, 0, 0.3408], ["S", "2h", "1/3", "2/3", 0.1541]], "relaxed_in": "r²SCAN+rVV10", "starting_structure": "a calculated one from the Open Quantum Materials Database"}, "values": {"refractive_index_at_long_wavelengths": 2.26, "electronic_permittivity": 5.09, "refractive_index_at_589_nm": 2.39, "refractive_index_at_589_nm_by_polarisation": {"across c": 2.42, "along c": 2.33}, "birefringence_at_long_wavelengths": 0.071, "birefringence_at_589_nm": 0.102, "abbe_number": 11, "onset_of_direct_absorption_at_1_per_μm_eV": 3.28, "onset_above_band_gap_eV": 0.49, "onset_of_direct_absorption_at_10_per_μm_eV": 3.47, "direct_absorption_at_589_nm_per_μm": 0, "efficiency_of_an_ideal_solar_cell_0.5_μm_thick_by_direct_absorption_percent": 3.2}, "ground_state": {"method": "r²SCAN+rVV10", "program": "dft", "energy_above_hull_meV_per_atom": 4, "magnetic_order": "antiferromagnetic"}, "notes_on_the_results": {"notes": ["Every transition is moved up by 0.50 eV, which makes the least direct gap 2.79 eV, as in HSE06. That is also its band gap.", "The transition across r²SCAN+rVV10's least direct gap is weak: its Kane energy 2|p|²/m is 0.16 eV, as a mean over polarisations (0.24 across c and 0.01 along c). That is summed over the 4 transitions within about 0.03 eV of the lowest. The first transition at that point whose mean Kane energy is 1 eV or more lies 0.53 eV higher.", "Direct absorption that is under 1 per μm, but can still matter in a thick piece, begins at the least direct gap of 2.79 eV.", "Some polarisation reaches 1 per μm at 3.07 eV, and at 3.40 eV all of them do, a spread of 0.33 eV. By axis, it is first reached at 3.22 eV across c and 3.40 eV along c.", "Up to 10 eV, the mean ε₂, smoothed by 0.1 eV, has peaks of 5.4 at 4.3 eV, 8.1 at 6.6 eV and 7.9 at 7.4 eV.", "Sunlight (AM1.5G) offers 3.2 mA/cm² above the band gap of 2.79 eV, of which a film 500 nm thick on a mirror, with no reflection at its front, absorbs 1.4. With only the radiative loss of a perfect absorber with that gap, a film's efficiency would be 3.2%.", "The order of its spins splits polarisations that the given structure makes alike, so the spread of the onsets is unsure, and the birefringence may owe something to that order."]}, "run_times": {"this_property": ["HSE06 single point with band energies (16 atoms, 18 k-points, bands at 6 k-points, spin-polarised): 90 s on 16 vCPUs (Intel Xeon).", "r²SCAN+rVV10 single point with independent-particle optics (16 atoms, 200 k-points, 232 bands, k·p interpolation between the k-points, spin-polarised): 5.8 min on 16 vCPUs (Intel Xeon).", "r²SCAN+rVV10 single point with independent-particle optics (16 atoms, 200 k-points, 1 k-point for the optics, 79 empty bands, spin-polarised): 3.1 min on 16 vCPUs (Intel Xeon).", "Together these used 2.8 vCPU-hours."]}}